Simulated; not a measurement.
{"series": "Loss of a proton from Zr(IV) with 1 × L-tartrate, at a net charge of q", "what_changes": "the net charge q, by protons", "about": "These values are gathered from the members' own records, and the series may have further members that aren't given here. A pair of members is compared in the methods that have both. The methods disagree on it if two put it in opposite orders, each by more than any stated margin, and it's otherwise too close to tell if one is within that margin. Signs are counted likewise. A percentage is null where the mean size is within the margin. Agreement between methods doesn't show that they're right.", "quantities": [{"quantity": "pKa, with 12 outer waters", "methods_and_checks": ["Single points in def2-TZVPD and SMD water, with any CCSD(T) in a local approximation (DLPNO) and near its basis limit, on B3LYP-D4's structures and vibrations of the lowest forms that a learned potential proposed, at 25 °C. Any CCSD(T) has ωB97M-V's outer waters. All methods share their arrangements, which scatter by about 6 kJ/mol a solute, so small differences between members may be chance. Against 183 pKa values of complexes and oxoacids that were measured, or follow from measured constants, ωB97M-V's values with 12 outer waters were 1.6 powers of ten off on average (26% of their mean size), with a mean error of −0.3. The other methods' average misses were: PBE0-D3(BJ) 2.2, r²SCAN-D4 2.6, CCSD(T) 2.1 (on 81). Between like-charged cases that differ only in the ion or the ligand, the 1548 changes were off by 55% of their measured mean size, and 90% of the 1221 of a power of ten or more had the right sign. Within one oxidation state, the 563 changes were off by 80% of their measured mean size, and 85% of the 362 of a power of ten or more had the right sign. The check of ωB97M-V, whose marks were 2 powers of ten, 50% and 85%, was missed. "], "members": [{"member": "q = +2", "note": "[Zr(C₄H₄O₆)(H₂O)₆]²⁺ ⇌ [Zr(C₄H₄O₆)(OH)(H₂O)₄]⁺ + H₂O + H⁺.", "ωB97M-V": 5.6, "PBE0-D3(BJ)": 2.5, "r²SCAN-D4": 3.3}, {"member": "q = 0", "note": "[Zr(C₄H₃O₆)(OH)(H₂O)₄] ⇌ [Zr(C₄H₃O₆)(OH)₂(H₂O)₂]⁻ + H₂O + H⁺.", "ωB97M-V": 4.2, "PBE0-D3(BJ)": 1.3, "r²SCAN-D4": 2.0}], "agreement": {"margin": 0.5, "all methods": {"on_each_member's_sign": {"agree": 2, "disagree": 0}, "on_each_pair's_order": {"agree": 1, "disagree": 0}}, "PBE0-D3(BJ) against ωB97M-V": {"on_each_member's_sign": {"agree": 2, "disagree": 0}, "on_each_pair's_order": {"agree": 1, "disagree": 0}, "mean_difference": -3.0, "mean_absolute_difference_as_percent_of_the_mean_size": 61.2, "mean_absolute_difference_in_changes_between_members_as_percent_of_their_mean_size": 14.3}, "r²SCAN-D4 against ωB97M-V": {"on_each_member's_sign": {"agree": 2, "disagree": 0}, "on_each_pair's_order": {"agree": 1, "disagree": 0}, "mean_difference": -2.25, "mean_absolute_difference_as_percent_of_the_mean_size": 45.9, "mean_absolute_difference_in_changes_between_members_as_percent_of_their_mean_size": 7.1}}}, {"quantity": "pKa, with no outer waters", "methods_and_checks": ["Single points in def2-TZVPD and SMD water, with any CCSD(T) in a local approximation (DLPNO) and near its basis limit, on B3LYP-D4's structures and vibrations of the lowest forms that a learned potential proposed, at 25 °C. Each species' form was chosen by ωB97M-V, allowing for outer waters, and so needn't be its lowest without them, or in another method. Against 184 pKa values of complexes and oxoacids that were measured, or follow from measured constants, ωB97M-V's values with no outer waters were 3.7 powers of ten off on average (61% of their mean size), with a mean error of −1.6. The other methods' average misses were: PBE0-D3(BJ) 3.7, r²SCAN-D4 3.6, LC-ωPBE-D3(BJ) 3.8, CCSD(T) 4.3 (on 98). Between like-charged cases that differ only in the ion or the ligand, the 1583 changes were off by 91% of their measured mean size, and 87% of the 1256 of a power of ten or more had the right sign. Within one oxidation state, the 564 changes were off by 118% of their measured mean size, and 85% of the 363 of a power of ten or more had the right sign. The check of ωB97M-V, whose marks were 2 powers of ten, 50% and 85%, was missed. "], "members": [{"member": "q = +2", "note": "[Zr(C₄H₄O₆)(H₂O)₆]²⁺ ⇌ [Zr(C₄H₄O₆)(OH)(H₂O)₄]⁺ + H₂O + H⁺.", "ωB97M-V": -2.4, "PBE0-D3(BJ)": -0.7, "r²SCAN-D4": -1.1, "LC-ωPBE-D3(BJ)": -0.1}, {"member": "q = 0", "note": "[Zr(C₄H₃O₆)(OH)(H₂O)₃] ⇌ [Zr(C₄H₃O₆)(OH)₂(H₂O)₂]⁻ + H⁺.", "ωB97M-V": 5.7, "PBE0-D3(BJ)": 7.7, "r²SCAN-D4": 5.9, "LC-ωPBE-D3(BJ)": 8.3}], "agreement": {"margin": 0.5, "all methods": {"on_each_member's_sign": {"agree": 1, "disagree": 0, "too_close_to_tell": 1}, "on_each_pair's_order": {"agree": 1, "disagree": 0}}, "PBE0-D3(BJ) against ωB97M-V": {"on_each_member's_sign": {"agree": 2, "disagree": 0}, "on_each_pair's_order": {"agree": 1, "disagree": 0}, "mean_difference": 1.85, "mean_absolute_difference_as_percent_of_the_mean_size": 45.7, "mean_absolute_difference_in_changes_between_members_as_percent_of_their_mean_size": 3.7}, "r²SCAN-D4 against ωB97M-V": {"on_each_member's_sign": {"agree": 2, "disagree": 0}, "on_each_pair's_order": {"agree": 1, "disagree": 0}, "mean_difference": 0.75, "mean_absolute_difference_as_percent_of_the_mean_size": 18.5, "mean_absolute_difference_in_changes_between_members_as_percent_of_their_mean_size": 13.6}, "LC-ωPBE-D3(BJ) against ωB97M-V": {"on_each_member's_sign": {"agree": 1, "disagree": 0, "too_close_to_tell": 1}, "on_each_pair's_order": {"agree": 1, "disagree": 0}, "mean_difference": 2.45, "mean_absolute_difference_as_percent_of_the_mean_size": 60.5, "mean_absolute_difference_in_changes_between_members_as_percent_of_their_mean_size": 3.7}}}]}